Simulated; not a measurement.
{"formula": "Cs2TiBr4F2", "space_group": "C2/m", "property": "band gap", "method": {"name": "HSE06, without phonons or spin–orbit coupling, but for the values that name the coupling", "program": "dft", "known_error": "We have no test on such crystals, and in our tests on other compounds of early transition metals HSE06 was usually wider than the measured gap, mostly an edge of absorption, by 0.4 to 1.0 eV."}, "notes": ["HSE06's band edges were sought on its k-mesh, at points where the ground state's bands lie at or near their edges, and where its own levels pointed to a narrower gap. So a place that symmetry doesn't fix is usually taken from those bands, and is only rough.", "Coordinates of k are in the reciprocal axes of the conventional cell."], "values": {"band_gap_eV": 2.83, "gap_type": "indirect", "valence_top_at": "near k = (0, 0, 0.28)", "conduction_bottom_at": "zone-boundary point k = (1, 0, −0.5)", "least_direct_gap_eV": 2.88, "least_direct_gap_at": "Γ", "band_gap_with_spin_orbit_eV": 2.8}, "structure": {"cell": {"a": 12.077, "b": 7.463, "c": 6, "beta": 103.34}, "sites": [["Cs", "4i", 0.327, 0, 0.6588], ["Ti", "2a", 0, 0, 0], ["Br", "8j", 0.0938, 0.2414, 0.8095], ["F", "4i", 0.1237, 0, 0.244]], "relaxed_in": "r²SCAN+rVV10", "starting_structure": "a calculated one from the Alexandria database"}, "ground_state": {"method": "r²SCAN+rVV10", "program": "dft", "energy_above_hull_meV_per_atom": 42, "band_gap_eV": 1.91, "magnetic_order": "none"}, "notes_on_the_results": {"notes": ["The gap with spin–orbit coupling is HSE06's, less the 0.03 eV that the coupling takes from the gap in r²SCAN on this structure."]}, "run_times": {"this_property": ["HSE06 single point with band energies (9 atoms, 36 k-points, bands at 5 k-points): 11 s on 16 vCPUs (Intel Xeon).", "r²SCAN single point, 2 runs (9 atoms): 12 s (36 k-points) and 18 s (150 k-points) on 4 vCPUs (Intel Xeon).", "r²SCAN single point with band energies, 2 runs (9 atoms, 36 k-points): 19 s (bands at 22 k-points) and 27 s (bands at 84 k-points) on 4 vCPUs (Intel Xeon).", "r²SCAN+SOC single point with band energies (9 atoms, 36 k-points, with a search for the band edges over many further k-points): 7 s on 16 vCPUs (Intel Xeon).", "Together these used 9.9 vCPU-minutes.", "Of these, the runs added for a study of the band edges with spin–orbit coupling (methods run: r²SCAN, r²SCAN+SOC) used 6.9 vCPU-minutes.", "A calculation may also rest on runs that weren't added for it."]}}